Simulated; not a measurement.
{"film": "amorphous In–Zn oxide (In:Zn = 1:5)", "defect": "an oxygen vacancy", "series": "Oxygen vacancies in amorphous In–Zn oxide (In:Zn = 1:5), from site to site", "method": "Plane-wave PAW DFT in our DFT code, at the one k-point (¼, ¼, ¼) and at the film's own fixed lattice. r²SCAN found the structures, with the middle of a smooth cutoff at 330 eV in the searches and then at 540 eV. HSE06, DD-PBE0 and HISS are single points at those structures, at 510 eV. DD-PBE0 has 1/ε∞ = 0.253 of exact exchange, by the film's calculated ε∞, and HISS is a double range-separated hybrid. An even number of electrons was relaxed without spin, and then tested for a lower magnetic state in r²SCAN, but in the hybrids only at saddles with a narrow gap. \"HSE06, relaxed\" is no single point, but has each structure converged again in HSE06. At each charge DFT relaxed starting structures about the site, and for a full shell that stayed there a learned potential proposed more. The lowest form at the site was taken, which needn't be the lowest in the cell. Where hops were searched, it then settled, step by step, into any lower minimum that it reaches with its electrons kept, either over less than 0.2 eV or, if that minimum is no hop away, by a way no higher than its lowest hop. Values are for the settled form unless they say otherwise. A vacancy lies at that O site of the perfect film which is left over when all O are matched to those by the least movement, so it can move while trapped electrons stay on some of the same metals. An ionised one often settles at another site, and its main level then includes that move. Annealing, which wasn't done, would let an ionised one find lower sites and the glass close up further about it, and so raise its levels. A formation energy has the Fermi level at the conduction edge, counts O from ½O₂ and H from ½H₂ at rest, and has Kumagai and Oba's correction for a charge's images. A level (q/q′) is the Fermi level at which those charges tie. Levels are counted from the same method's conduction edge in the perfect cell, with its atoms at rest, so a negative one is in the gap and a positive one in the band. That edge is at Γ, from a 2×2×2 mesh. Electrons that spread over more than a quarter of the atoms are the band's, and give no value. Atoms' shares and charges, lengths and harmonic wavenumbers are r²SCAN's. A free energy adds the ideal gas and three modes for each atom that comes or goes, and no other change in the film's vibrations or edges. To see whether the glass itself had relaxed, each full shell's form was undone, with any missing O put back in the best of up to 25 holes. A form one hop away wasn't, and may include such a gain. It's the end of one of the lowest few hops, and others may end lower. In, Ga and Zn count as bonded to O within 2.65, 2.35 and 2.5 Å, and to H within 2.45, 2.2 and 2.25. A bond to O is broken or made if it passes that by 0.15 Å on both sides. Coordinates are in Å from the O, the vacant site, the H or the middle of two H.", "film's_making": "The film is modelled by 6 cubic, periodic and stoichiometric cells of 150 atoms, with no surface and no hydrogen of their own. A learned potential cooled each from a melt, at 30 K/ps from 1,900 to 700 K, at no pressure. Most compositions were cooled more slowly, but those like this one then tend to crystallise. 2 more of this film's cells were dropped for beginning to crystallise. r²SCAN relaxed the cells to zero pressure, though a cube keeps a shear stress of about 1 GPa, and aged them: it put a vacancy (neutral, and +2) or a proton at each O, or a hydride beside each metal atom, relaxed, undid that and relaxed again, and kept any form that was over 0.04 eV lower with no O–O or metal–metal bond. A wider search can still find lower ones. A sputtered or ALD film isn't made so, and its structure may differ.", "known_errors": "At 34 sites r²SCAN's search was repeated with twice the effort and another seed. Of their 60 forms, 49 kept their energy within 0.05 eV. Seven came out lower, by up to 0.4 eV (about 30% of r²SCAN's gap), and four higher, by up to 0.75. Forms in five compositions were relaxed again in cells eight times as large, in r²SCAN at the lower cutoff and with no new search. Some bare vacancies then gave their electrons to the band, and fell by 0.4 to 1.5 eV (30% of r²SCAN's gap or more), so the small cell can hold forms that a film wouldn't. They were all three neutral ones whose filled level lay within 0.3 eV of the conduction edge, three of 13 from there to 0.7, and seven of nine at +1 within 0.6, but none of 13 deeper forms. With electrons kept at the defect, 39 levels moved by 0.05 eV (root mean square; 4% of that gap), and 81 formation energies by 0.06, but 20 others, in which more than five atoms move over 0.5 Å, by 0.18 (15%). At the same structures, 16 r²SCAN levels differed in VASP by 0.04 eV, and 40 formation energies by 0.07 (root mean squares; 3 and 5% of the gap). From each method's conduction edge, 29 levels lay on average 0.57 eV higher in r²SCAN than in the RPA with G₀W₀'s edge, and 0.40 higher in HSE06 (19 and 14% of G₀W₀'s gap). DD-PBE0's and HISS's differed from the RPA's by 2 and 5% of it (root mean squares), though their gaps are 17% wider. Where the ionised vacancy barely stays at its site, how far it settles depends on the search. ", "lab_check": "We found no measured thermodynamic level or formation energy of this defect in an amorphous film, so those and their trends with composition are unchecked. In crystalline ZnO, each method makes the vacancy deep, with no stable +1 charge, as is observed. Its filled level's depth there was 32% (1.0 eV) less than its absorption peak's energy in HSE06, which misses our bar of 0.8 eV, and 9 to 11% less in DD-PBE0 and HISS. With no bar set, 53 neutral vacancies' filled levels in amorphous InGaZnO₄ were compared with the mean optical depths of states in two sorts of transistor, which were put down to vacancies only by comparison with DFT. On average HSE06's were 17 and 31% too shallow, DD-PBE0's 36 and 13% too deep, and HISS's within 15%. HSE06's gap of amorphous InGaZnO₄ is 21% under measured ones, and DD-PBE0's and HISS's are 8 to 9% over.", "cell": {"atoms": "In12 Zn60 O78", "side_Å": 12.31, "film's_density_g/cm³": 5.92}, "site": "cell 1, site 131 (InZn3), an O that was chosen at random, apart from its cell's others, but its defect then led to a lower form of the cell, in which it needn't be a typical one", "that_O_in_the_perfect_film": {"its_metals_(and_how_many_O_each_has)": "Zn at 1.93 Å (4 O), Zn at 1.97 Å (4 O), Zn at 2.00 Å (5 O), In at 2.18 Å (6 O)", "Bader_charge_e": -1.29, "electron's_potential_energy_over_the_mean_at_O_eV": -0.0, "atoms_within_3.5_Å_xyz": "O 0.00 0.00 0.00; Zn -1.18 1.52 -0.11; Zn -0.61 -1.15 -1.48; Zn 0.04 -0.20 1.99; In 2.00 -0.87 0.08; O 0.87 -2.37 -0.90; O 2.04 0.44 1.83; O -2.07 0.05 1.93; Zn 1.37 1.66 -1.89; O -0.38 2.44 -1.72; O -0.20 2.82 1.21; O -2.44 -1.79 -0.88; O 2.73 0.23 -1.60; O 1.53 -2.21 2.03; Zn -2.78 -1.55 1.12"}, "cell's_gap_eV": {"r²SCAN": 0.86, "HSE06": 1.99, "DD-PBE0": 2.71, "HISS": 2.86, "HSE06, relaxed": 2.0}, "calculated_static_permittivity_in_the_correction": 12.1, "charges": [{"charge": "+2", "starting_structures": "28, of which 3 went to another place or bonding", "has_settled_at_another_O_site": {"its_metals_(and_how_many_O_each_has)": "Zn at 1.92 Å (4 O), Zn at 1.96 Å (4 O), Zn at 2.02 Å (4 O), Zn at 2.09 Å (4 O)", "Bader_charge_e": -1.28, "electron's_potential_energy_over_the_mean_at_O_eV": 0.08}, "from_the_chosen_site_Å": 3.01, "film's_change": {"furthest_move": "O by 2.39 Å", "move_over_0.5_Å": "5 O and 2 Zn", "bonds_broken": "4 Zn–O", "bonds_made": "1 In–O and 3 Zn–O"}, "atoms_within_3.5_Å_xyz": "Zn 1.62 -0.90 0.05; O 1.74 0.45 -1.21; Zn -1.05 1.50 -1.31; Zn 0.45 1.69 1.56; O 0.54 -2.04 1.12; O -1.20 1.97 0.67; Zn -0.80 -1.18 2.18; O 0.14 0.42 2.98; Zn -2.80 0.93 0.85; O 2.70 0.31 1.50; O -2.61 -0.87 1.63; O -2.91 1.01 -1.10; Zn 1.30 -0.02 -3.00; O -0.50 0.84 -3.13; O 1.54 2.92 0.59", "formation_energy_eV": {"r²SCAN": 2.01, "HSE06": 2.26, "DD-PBE0": 2.9, "HISS": 3.17, "HSE06, relaxed": 2.3}, "of_which_the_images'_correction_in_r²SCAN_eV": 0.43, "a_lower_form_one_hop_away": {"hop": "the vacancy moves", "barrier_in_r²SCAN_eV": 0.8, "formation_energy_eV": {"r²SCAN": 1.68, "HSE06": 2.0, "DD-PBE0": 2.66, "HISS": 3.2, "HSE06, relaxed": 2.05}}, "formation_energy_at_the_chosen_site,_before_it_settles_eV": {"r²SCAN": 3.27, "HSE06": 3.55, "DD-PBE0": 4.21, "HISS": 4.65}}, {"charge": "+1", "starting_structures": "4, of which 4 gave electrons to the conduction band", "no_form": "r²SCAN found none here, and the hybrids weren't tried."}, {"charge": "0", "starting_structures": "38, of which 9 gave electrons to the conduction band", "trapped_electrons": {"of_the_highest_filled_level": "Zn with 3 O has 13% (and gains 0.39 e), Zn with 3 O has 13% (and gains 0.40 e), In with 5 O has 4% (and gains 0.20 e)", "closest_of_those_metals": "Zn–Zn at 2.58 Å, against 3.06 in the perfect film"}, "film's_change": {"furthest_move": "Zn by 0.28 Å"}, "atoms_within_3.5_Å_xyz": "Zn -1.03 1.29 -0.14; Zn -0.60 -0.90 -1.43; Zn 0.13 -0.34 2.09; In 2.02 -0.79 0.03; O 0.78 -2.24 -0.84; O -1.87 0.00 1.86; O 1.98 0.45 1.78; Zn 1.39 1.70 -1.93; O -0.19 2.73 1.16; O -0.37 2.45 -1.73; O -2.41 -1.75 -0.89; O 2.77 0.28 -1.63; O 1.44 -2.15 2.06; Zn -2.71 -1.58 1.10; O -3.00 1.63 -0.15; O -0.23 -1.04 -3.30", "trapped_electrons'_Kohn–Sham_level_eV": {"r²SCAN": -0.13, "HSE06": -0.62, "DD-PBE0": -1.27, "HISS": -0.96, "HSE06, relaxed": -0.68}, "formation_energy_eV": {"r²SCAN": 3.71, "HSE06": 3.56, "DD-PBE0": 3.6, "HISS": 4.18, "HSE06, relaxed": 3.55}}], "level_(+2/0)_from_the_conduction_edge_eV": {"r²SCAN": 0.85, "HSE06": 0.65, "DD-PBE0": 0.35, "HISS": 0.51, "HSE06, relaxed": 0.62}, "that_level_with_the_lower_forms_one_hop_away_eV": {"r²SCAN": 1.01, "HSE06": 0.78, "DD-PBE0": 0.47, "HISS": 0.49, "HSE06, relaxed": 0.75}, "stable_charge_at_the_conduction_edge,_before_any_hop": {"r²SCAN": "+2", "HSE06": "+2", "DD-PBE0": "+2", "HISS": "+2", "HSE06, relaxed": "+2"}, "those_methods_agree_on_it": true, "levels_with_every_charge_at_the_chosen_site_eV": {"(+2/0)": {"r²SCAN": 0.22, "HSE06": 0.01, "DD-PBE0": -0.3, "HISS": -0.24}}, "notes": ["Adding this defect and undoing it lowered the cell by 0.99 eV in r²SCAN, so the search began again from the lower cell, in which the chosen O may have moved, and all values are counted from that.", "At charge 0, in r²SCAN, the highest filled level lies over the conduction edge or within 0.3 eV of it, so in a larger cell the band may take its electrons.", "At charge 0, r²SCAN's search found a way under 0.2 eV high on which it gives electrons to the conduction band."], "note_on_the_runs": "A run of rough relaxations has up to four, with the time of all and the steps of the longest.", "run_times": ["rough r²SCAN relaxations of a search, in our DFT code, 80 runs (149 to 150 atoms): 38 to 1,496 s each on 4 vCPUs (AMD EPYC, Intel Xeon).", "relaxations with a learned potential, and not DFT, 5 runs (149 atoms): 5 to 6 s each on one shared H100.", "r²SCAN relaxation and single point, in our DFT code, 5 runs (149 to 150 atoms): 140 to 522 s each on 8 vCPUs (AMD EPYC, Intel Xeon).", "single points in HSE06, DD-PBE0, HISS, with the search for lower states, in our DFT code, 4 runs (149 to 150 atoms): 39 to 52 s each on one H100.", "HSE06 relaxation and single point, in our DFT code, 4 runs (149 to 150 atoms): 26 to 28 s each on one H100.", "the molecule O₂ in each method, in our DFT code (2 atoms): 44 s on one H200.", "r²SCAN force constants by finite differences, in our DFT code (150 atoms): 148 s on 8 vCPUs (AMD EPYC).", "rough r²SCAN relaxations of a search, in our DFT code (150 atoms): 7 s on one H200.", "single points in r²SCAN, HSE06, DD-PBE0, HISS, with the search for lower states, in our DFT code (150 atoms): 155 s on one H100.", "single points in HSE06, with the search for lower states, in our DFT code (150 atoms): 39 s on one H100.", "r²SCAN relaxation and single point, in our DFT code (150 atoms): 10 s on one H200."]}